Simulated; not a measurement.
{"guest": "Pd", "face": "Mo₃Si(110)", "about": "Pd in place of Mo, from the face inwards. That bears on whether it gathers at the face of a growing film of Mo3Si, or is buried in it. The face was cut from the crystal with a = 4.89 Å, with Si outermost.", "method": "Plane-wave PAW DFT in VASP 6.6.1, with its usual datasets at 450 eV. rev-vdW-DF2 made the structures, from the proposals of the learned potential PET-MAD. RPBE, BEEF-vdW and r²SCAN+rVV10 are single points on those, with all lengths scaled to each one's own lattice. The face is an ideal one, in a small cell with no other defect, and energies are electronic unless they say otherwise. The slab is Mo36Si16, 10.1 Å thick with its lowest 16 atoms held, in a cell of 0.68 nm² by 23.9 Å. Its k-mesh is 3×3 for structures and 4×4 shifted for energies, which are extrapolated from a Gaussian smearing of 0.2 eV, and have a dipole correction. The slab's runs have no spin, and each state was tested for a magnet from one start in rev-vdW-DF2. Against rev-vdW-DF2's, lengths are +0.8% in RPBE, +0.4% in BEEF-vdW, -0.2% in r²SCAN+rVV10. The guest is counted from solid Pd, and the atom that it replaces from solid Mo, which needn't be in equilibrium with this compound.", "search": "One Mo atom was replaced in each of 4 of its planes. At each site, PET-MAD relaxed 32 starts up to 1.5 Å off the site, and DFT the lowest one or two that stayed within 2.4 Å of it and left the other atoms on theirs. Any structure in which whole planes of the film had slid was set aside, even if lower, since these values are for the unfaulted film. The guest may be lower between the atoms, on top of the face, or where a neighbour has filled the site, none of which is sought here, and nor is any barrier.", "known_errors": ["Our check against measurements, mostly quoted ones, had only lone atoms in pure metals, with no halogen and only two on a lattice site. It added the interstitials' zero-point energies. For the deepest H's energy against the enthalpy of solution in the bulk, in 14 cases (H), rev-vdW-DF2 was off by a mean 0.11 eV (24% of their mean size), and by 21% in the changes between them, which met our mark. The first figure is 42% in RPBE, 52% in BEEF-vdW and 23% in r²SCAN+rVV10. For the face's state against the deepest, beside the enthalpy of segregation, in 15 cases (C, S, Si and H), rev-vdW-DF2 was off by a mean 0.29 eV (23% of their mean size), and by 56% in the changes between them, which missed our mark. The first figure is 25% in RPBE, 25% in BEEF-vdW and 30% in r²SCAN+rVV10. Those on a lattice site were off by 0.70 eV (50%) and 0.75 eV (79%), against measurements that we had marked beforehand as weak.", "In random samples, the differences between a case's states and tops moved by a mean 0.01 eV (1% of their mean size) and at most 0.10 eV, in 174 cases, with two more k-points each way in rev-vdW-DF2. Lone atoms' formation energies then moved by a mean 0.01 eV (1% of their mean size) and at most 0.14 eV, in 171 cases. The Bader charges' grid wasn't tested.", "Our DFT code, a second code with its own datasets, differed on the energies between states and tops by a mean 0.02 eV (1% of their mean size) and at most 0.14 eV, in 122 cases, and in r²SCAN+rVV10 by a mean 0.02 eV (1% of their mean size) and at most 0.15 eV, in 122 cases. It didn't repeat the formation energies.", "On lattice sites, a larger slab moved those differences in rev-vdW-DF2 by a mean 0.11 eV (13% of their mean size) and at most 0.53 eV, in 18 cases, and the formation energies by a mean 0.09 eV (5% of their mean size) and at most 0.59 eV, in 20 cases.", "Between the atoms, a larger slab moved those differences in rev-vdW-DF2 by a mean 0.08 eV (4% of their mean size) and at most 0.37 eV, in 9 cases, and the formation energies by a mean 0.05 eV (4% of their mean size) and at most 0.20 eV, in 9 cases.", "With three times the starts, on the same potential, 1 of 119 states and 1 of 15 tops were new or over 0.05 eV lower."], "sites": [{"site_under_the_outermost_atoms_Å": 0.6, "the_guest_lies": "in the site", "formation_energy_eV": {"rev-vdW-DF2": -0.16, "RPBE": -0.14, "BEEF-vdW": -0.11, "r²SCAN+rVV10": -0.03, "range": "0.13 eV, 118% of their mean size", "signs": "too near zero to tell"}, "energy_over_that_at_4.1_Å_eV": {"rev-vdW-DF2": -1.41, "RPBE": -1.41, "BEEF-vdW": -1.45, "r²SCAN+rVV10": -1.43, "range": "0.04 eV, 3% of their mean size", "signs": "agree"}, "in_rev-vdW-DF2": {"move_off_the_site_Å": 0.25, "height_over_the_clean_face's_outermost_atoms_Å": -0.41, "nearest_neighbours_Å": {"Si": [2.52, 2.52, 2.82, 2.9], "Mo": [2.75, 2.89, 2.89]}, "bader_charge_e": -0.45, "largest_move_of_a_film_atom_Å": 0.05, "it_and_its_neighbours_Å": "Pd 0.00 0.00 -0.41; Si -1.00 -2.28 0.00; Si 1.82 1.70 0.00; Mo -1.56 1.10 -2.39; Si -2.28 1.61 -0.02; Mo 2.63 -0.38 -1.54; Mo 1.23 -2.36 -1.54; Si 0.47 -0.34 -3.25"}}, {"site_under_the_outermost_atoms_Å": 1.5, "the_guest_lies": "beside or over the vacancy, rather than in it", "formation_energy_eV": {"rev-vdW-DF2": 0.71, "RPBE": 0.59, "BEEF-vdW": 0.72, "r²SCAN+rVV10": 0.83, "range": "0.24 eV, 34% of their mean size", "signs": "agree"}, "energy_over_that_at_4.1_Å_eV": {"rev-vdW-DF2": -0.55, "RPBE": -0.68, "BEEF-vdW": -0.62, "r²SCAN+rVV10": -0.57, "range": "0.13 eV, 21% of their mean size", "signs": "agree"}, "in_rev-vdW-DF2": {"move_off_the_site_Å": 1.58, "height_over_the_clean_face's_outermost_atoms_Å": 0.05, "nearest_neighbours_Å": {"Si": [2.34, 2.34], "Mo": [2.75, 2.75, 2.87, 2.88]}, "bader_charge_e": -0.72, "largest_move_of_a_film_atom_Å": 0.19, "it_and_its_neighbours_Å": "Pd 0.00 0.00 0.05; Si 0.86 -2.18 0.07; Si -0.85 2.18 0.07; Mo -1.31 -1.84 -1.52; Mo 1.31 1.84 -1.52; Mo -2.76 0.45 -0.62; Mo 2.77 -0.45 -0.62"}}, {"site_under_the_outermost_atoms_Å": 2.4, "the_guest_lies": "in the site", "formation_energy_eV": {"rev-vdW-DF2": 0.87, "RPBE": 0.91, "BEEF-vdW": 0.98, "r²SCAN+rVV10": 0.98, "range": "0.11 eV, 12% of their mean size", "signs": "agree"}, "energy_over_that_at_4.1_Å_eV": {"rev-vdW-DF2": -0.38, "RPBE": -0.36, "BEEF-vdW": -0.36, "r²SCAN+rVV10": -0.42, "range": "0.06 eV, 16% of their mean size", "signs": "agree"}, "in_rev-vdW-DF2": {"move_off_the_site_Å": 0.07, "height_over_the_clean_face's_outermost_atoms_Å": -2.4, "nearest_neighbours_Å": {"Si": [2.43, 2.53, 2.78, 2.78], "Mo": [2.58, 2.67, 2.87, 2.87, 2.96, 2.96]}, "bader_charge_e": -0.71, "largest_move_of_a_film_atom_Å": 0.24, "it_and_its_neighbours_Å": "Pd 0.00 0.00 -2.40; Si -0.66 0.47 -0.11; Si 1.96 -1.39 -3.20; Mo -1.56 1.10 -4.13; Mo 1.53 -1.08 -0.51; Si 0.59 2.58 -3.24; Si -2.24 -1.41 -3.24; Mo 2.64 1.13 -2.35; Mo -0.19 -2.87 -2.36; Mo 1.28 0.60 -5.00; Mo -0.14 -1.41 -5.00"}}, {"site_under_the_outermost_atoms_Å": 4.1, "the_guest_lies": "in the site", "formation_energy_eV": {"rev-vdW-DF2": 1.25, "RPBE": 1.27, "BEEF-vdW": 1.35, "r²SCAN+rVV10": 1.4, "range": "0.15 eV, 11% of their mean size", "signs": "agree"}, "in_rev-vdW-DF2": {"move_off_the_site_Å": 0.08, "height_over_the_clean_face's_outermost_atoms_Å": -4.11, "nearest_neighbours_Å": {"Mo": [2.54, 2.58, 2.96, 2.96, 2.99, 2.99, 3.03, 3.03, 3.04, 3.04], "Si": [2.7, 2.7, 2.72, 2.79]}, "bader_charge_e": -0.62, "largest_move_of_a_film_atom_Å": 0.12, "it_and_its_neighbours_Å": "Pd 0.00 0.00 -4.11; Mo -1.50 1.06 -5.85; Mo 1.50 -1.06 -2.31; Si 2.04 1.53 -3.23; Si -0.77 -2.44 -3.23; Si 0.64 -0.45 -6.71; Si -2.16 1.53 -3.22; Mo 2.79 -0.47 -4.98; Mo 1.37 -2.48 -4.98; Mo 1.32 2.06 -5.82; Mo -1.50 -1.94 -5.82; Mo -1.48 -0.45 -1.51; Mo -0.07 1.55 -1.51; Mo -0.08 3.04 -4.09; Mo -2.89 -0.94 -4.09"}}], "run_times": ["rev-vdW-DF2 single points on a crystal at several volumes in VASP, 3 runs (1 to 8 atoms): 353 to 710 s each on 16 vCPUs (AMD EPYC).", "RPBE single points on a crystal at several volumes in VASP, 3 runs (1 to 8 atoms): 25 to 120 s each on 16 vCPUs (AMD EPYC).", "BEEF-vdW single points on a crystal at several volumes in VASP, 3 runs (1 to 8 atoms): 225 to 517 s each on 16 vCPUs (AMD EPYC, Intel Xeon).", "r²SCAN+rVV10 single points on a crystal at several volumes in VASP, 3 runs (1 to 8 atoms): 84 to 455 s each on 16 vCPUs (AMD EPYC).", "a search with the learned potential PET-MAD, 5 runs (52 atoms): 32 to 55 s each on 16 vCPUs (AMD EPYC, Intel Xeon).", "rev-vdW-DF2 relaxation of a slab in VASP, with the learned potential PET-MAD choosing the steps, 6 runs (52 atoms): 652 to 1,158 s each on 16 vCPUs (AMD EPYC, Intel Xeon).", "rev-vdW-DF2 single point on a slab in VASP, with Bader's charges by critic2, 5 runs (52 atoms): 700 to 1,035 s each on 16 vCPUs (AMD EPYC, Intel Xeon).", "RPBE, BEEF-vdW and r²SCAN+rVV10 single points on a slab in VASP, 5 runs (52 atoms): 2,684 to 3,733 s each on 16 vCPUs (AMD EPYC, Intel Xeon).", "rev-vdW-DF2 test for spin in VASP, 5 runs (52 atoms): 1,137 to 2,247 s each on 16 vCPUs (AMD EPYC)."]}